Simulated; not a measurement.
{"formula": "Si", "space_group": "Ia-3", "property": "orbital make-up of the electronic states", "method": {"name": "r²SCAN, with Löwdin's projections of the states", "program": "our DFT code", "known_error": "In our tests on 61 crystals, our DFT code and VASP agreed within 0.05 eV on a centre and 1 point on a share nine times in ten, but another choice of orbitals often changes a share by 10 to 60% of itself, and typically moves a centre by 0.1 eV, or by 0.3 for an early metal's d and 0.7 for a metal's p."}, "notes": ["Our DFT code projects the states on free atoms' orbitals, made orthogonal by Löwdin's method, and our own script averages over energy, so counts and shares are approximate.", "A shell's centre is the mean energy of the middle 80% of its filled states, over all its element's atoms, and its marks are the means around their 10% and 90% points. Its count includes its share of the bonds, so a formally empty shell has one too.", "Energies are from the Fermi level, and states are counted down to −17 eV. A shell may have gaps between its marks, so its centre is a mean and needn't be a level. Weight in a distant band can pull a mark far out, and the centre too.", "Densities of states are of both spins, and are converged to about 5%, except beside narrow peaks and in dips. Those at the Fermi level are averaged over about 0.1 eV, so beside a steep edge they take in its tail.", "The rest of the states lies in shells that aren't named, such as most elements' outer s, or in no orbital, as between the atoms."], "caution": "The crystal's structure or ground state is in some doubt; see the notes after the results.", "structure": {"cell": {"a": 6.647}, "sites": [["Si", "16c", 0.1007, 0.1007, 0.1007]], "relaxed_in": "r²SCAN", "starting_structure": "a calculated one from the Materials Project"}, "values": {"filled_shells": {"Si 3p": {"electrons_per_atom": 2.8, "centre_eV": -4.14, "lower_mark_eV": -9.3, "upper_mark_eV": -1.5}}, "states_at_the_fermi_level_per_eV_per_atom": 0.037, "mean_states_per_eV_per_atom_in_ranges_from_the_fermi_level": {"−1.5 to 0 eV": 0.18, "−0.3 to 0 eV": 0.041, "0 to 0.3 eV": 0.057, "0 to 1.5 eV": 0.26}, "shares_at_the_fermi_level_percent": {"Si 3p": 92, "the rest": 8}, "states_at_the_fermi_level_per_eV_per_atom_of_its_element": {"Si 3p": 0.034}}, "ground_state": {"method": "r²SCAN", "program": "our DFT code", "energy_above_hull_meV_per_atom": 186, "magnetic_order": "none"}, "notes_on_the_results": {"notes": ["Within 1.5 eV of the Fermi level the density of states, per eV and atom and averaged over about 0.1 eV, is highest (0.46) at the upper end of that range. Within 1.5 eV of the Fermi level it is lowest (0.029) at +0.05 eV.", "The remaining notes are on the crystal's structure and ground state.", "Another structure of this formula, a measured one (COD 4104917) in space group Fd-3m, lies 186 meV per atom below the crystal.", "The ground state's bands, in r²SCAN, touch or overlap only slightly, and that functional can close a real gap."]}, "run_times": {"this_property": ["Our DFT code, r²SCAN single point with density of states (8 atoms, 8×8×8 k-mesh, 14×14×14 k-mesh for the density of states): 5 s on 16 vCPUs (AMD EPYC)."]}}